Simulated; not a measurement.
{"formula": "K2IrCl5·H2O", "space_group": "Pnma", "property": "band gap under pressure", "method": {"name": "r²SCAN, from cells of slightly less and more volume with the shape and atoms relaxed, at 0 K", "program": "dft", "known_error": "In our tests of r²SCAN on nine mostly stiff crystals without moments, the gap's dE/d ln V was on average 1.0 eV from the measured one and its dE/dP 7 meV per GPa, though a soft crystal's error per GPa can be many times that."}, "notes": ["The slopes leave out spin–orbit coupling, which can change them.", "The remaining notes are on the crystal's structure and ground state.", "In our tests on compounds of Rh, Ir, Pd, Pt or Au with oxygen or a halogen, the gap in r²SCAN was typically 30 to 50% narrower than HSE06's, which may itself be too wide.", "With spin–orbit coupling a gap in r²SCAN is usually too narrow, so it needn't be nearer the real one than the gap without."], "caution": "The crystal's structure or ground state is in some doubt; see the notes after the results.", "structure": {"cell": {"a": 13.592, "b": 9.084, "c": 7.57}, "sites": [["K", "8d", 0.1546, 0.0019, 0.1203], ["Ir", "4c", 0.3966, 0.25, 0.1971], ["O", "4c", 0.028, 0.25, 0.4439], ["H", "8d", 0.0383, 0.1634, 0.5191], ["Cl", "4c", 0.2529, 0.25, 0.3647], ["Cl", "4c", 0.3055, 0.25, 0.9304], ["Cl", "4c", 0.4908, 0.25, 0.4589], ["Cl", "8d", 0.101, 0.0094, 0.6998]], "relaxed_in": "r²SCAN", "starting_structure": "a calculated one from the Materials Project"}, "values": {"gap_slope_with_pressure_meV_per_GPa": -61.4, "gap_slope_with_log_volume_eV": 1.08, "least_direct_gap_slope_with_log_volume_eV": 1.09, "hydrostatic_bulk_modulus_GPa": 17.5}, "ground_state": {"method": "r²SCAN", "program": "dft", "energy_above_hull_meV_per_atom": 0, "band_gap_eV": 2.2, "band_gap_with_spin_orbit_eV": 2.01, "magnetic_order": "none"}, "notes_on_the_results": {"notes": ["With 2% less and more volume (steps of 0.02 in ln V), and the shape and atoms relaxed, the pressure changes by +0.37 and −0.33 GPa, which is a bulk modulus of 17.5 GPa. Each 1% of volume changes a by 0.30%, b by 0.16% and c by 0.54%.", "The r²SCAN gap changes by −22 meV when squeezed and by +21 meV when stretched, so dE/d ln V is 1.08 eV and dE/dP is −61.4 meV per GPa.", "The gap stays direct, so the least direct gap has nearly the same slope.", "The remaining notes are on the crystal's structure and ground state.", "The ground state's band edges weren't searched for again with spin–orbit coupling, so its gap with that may be too wide."]}, "run_times": {"this_property": ["r²SCAN relaxation in a fixed cell, 8 runs (44 atoms, 48 k-points): from 17 s (2 steps) to 57 s (6 steps) on 16 vCPUs (AMD EPYC), summing to 4.4 min.", "r²SCAN single point with band energies, 3 runs (44 atoms, 12 k-points, bands at 20 k-points): 12 to 19 s each on 16 vCPUs (AMD EPYC), summing to 48 s.", "Together these used 83 vCPU-minutes."]}}